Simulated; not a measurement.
{"formula": "Ga2Sn2S5", "space_group": "Pna2_1", "property": "relaxed structure and ground state", "method": {"name": "LAK", "program": "VASP 6.6.1", "in_general": "The crystal is relaxed with density functional theory in VASP, a plane-wave PAW code, using LAK, a meta-GGA functional, with spin. DFT starts from a learned potential's guess (PET-MAD or PET-OMat) where that lies near the starting structure, and from the starting structure too where the guess goes far. A few collinear magnetic orders are tried wherever a moment survives, and the relaxation keeps the starting symmetry unless such an order lowers it. All this is at 0 K, for perfectly ordered crystals, without zero-point energy, spin–orbit coupling, a Hubbard U or long-range dispersion forces. VASP gives the energies, forces and stresses, and our own optimiser moves the atoms and the cell, with the stress corrected for the finite cutoff."}, "structure": {"cell": {"a": 12.84, "b": 6.44, "c": 11.185}, "sites": [["Ga", "4a", 0.1835, 0.162, 0], ["Ga", "4a", 0.229, 0.6513, 0.1654], ["Sn", "4a", 0.0272, 0.4486, 0.528], ["Sn", "4a", 0.0326, 0.0507, 0.2937], ["S", "4a", 0.0109, 0.1498, 0.0604], ["S", "4a", 0.0599, 0.653, 0.2369], ["S", "4a", 0.176, 0.9933, 0.8159], ["S", "4a", 0.2145, 0.4919, 0.6407], ["S", "4a", 0.2331, 0.4971, 0.983]], "relaxed_in": "LAK", "starting_structure": "a measured one from the Crystallography Open Database", "before_relaxation": {"space_group": "Pna2_1", "cell": {"a": 12.41, "b": 6.22, "c": 10.88}, "sites": [["Ga", "4a", 0.1804, 0.145, 0], ["Ga", "4a", 0.2321, 0.6374, 0.1695], ["Sn", "4a", 0.0212, 0.4455, 0.527], ["Sn", "4a", 0.0452, 0.0508, 0.3004], ["S", "4a", 0.0031, 0.138, 0.0578], ["S", "4a", 0.0595, 0.6377, 0.246], ["S", "4a", 0.1711, 0.964, 0.8156], ["S", "4a", 0.2142, 0.4879, 0.6471], ["S", "4a", 0.2271, 0.4934, 0.9778]]}}, "values": {"volume_Å3_per_atom": 25.69, "density_g_per_cm3": 3.86, "formation_energy_eV_per_atom": -0.732, "band_gap_eV": 2.34, "least_direct_gap_eV": 2.41, "magnetic_order": "none"}, "measured": ["Measured at an unlisted temperature: a = 12.410 Å, b = 6.220 Å and c = 10.880 Å (Acta Crystallographica C 39, 814, 1983; COD 2020143). The relaxed volume is 10.1% larger. In the measured cell, the relaxed fractional coordinates put every atom within 0.20 Å of its measured place."], "notes_on_the_results": {"notes": ["Relaxed Ga₂Sn₂S₅: space group Pna2_1, 36 atoms in the primitive cell, 25.69 Å³ per atom, 3.86 g/cm³", "Neighbours: Ga1 and Ga2 have 4 S at 2.26 to 2.33 Å [GaS₄ tetrahedron, angles 102 to 117°]. Sn1 has 3 S (1 at 2.66, 1 at 2.67 and 1 at 2.73 Å) [SnS₃ trigonal pyramid]. Sn2 has 4 S (1 at 2.66, 2 at 2.70 and 1 at 3.30 Å) [SnS₃ trigonal pyramid; 2 more S at 3.69 Å]. S1 has 1 Ga at 2.32 Å and 3 Sn (1 at 2.66, 1 at 2.70 and 1 at 3.30 Å). S2 has 1 Ga at 2.31 Å and 2 Sn at 2.66 and 2.67 Å. S3 and S4 have 2 Ga at 2.31 to 2.33 Å (110 to 115° apart) and 1 Sn at 2.70 to 2.73 Å. S5 has 2 Ga at 2.26 and 2.27 Å (110° apart). The shortest Sn–Sn distance is 3.67 Å, Ga–Sn 3.69 Å and Ga–Ga 3.70 Å.", "Formation energy: −0.732 eV per atom, from α-Ga (space group Cmce), grey Sn (space group Fd-3m) and orthorhombic S₈ (space group Fddd).", "Magnetism: no moments survive from a start with parallel spins.", "Band gap (LAK): 2.34 eV, indirect, from Γ to a point near k = (0.5, 0.34, 0.1). The least direct gap is 2.41 eV, at a point near k = (0, 0.26, 0). Here k is in the reciprocal axes of the conventional cell."]}, "run_times": {"this_calculation": ["The learned potential PET-MAD, first guess at the structure, which DFT may not use (36 atoms): 17 s on 4 vCPUs (AMD EPYC).", "VASP, LAK single point, 2 runs (36 atoms): 7.3 min (8 k-points, spin-polarised, light settings) and 17 min (24 k-points) on 16 vCPUs (AMD EPYC).", "The learned potential PET-OMat, finite-difference Hessian to precondition DFT's relaxation (36 atoms): 14 s on 4 vCPUs (AMD EPYC).", "VASP, LAK relaxation (36 atoms, 8 k-points, 18 steps): 4.4 h on 16 vCPUs (AMD EPYC).", "VASP, LAK single point with band energies (36 atoms, 12 k-points, bands at 93 k-points): 85 min on 16 vCPUs (AMD EPYC).", "Together these used 100 vCPU-hours."]}}